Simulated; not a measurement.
{"step": "HCOOH* → CHOH* + O*", "covered_by": "cod*, 2 in the cell, or 1.3 a nm²", "abbreviations": {"cod": "1,5-cyclooctadiene, C8H12"}, "face": "Ru(0001)", "about": "Part of a network of reactions for the thermal atomic layer deposition of Ru on itself. The slab was cut from the crystal at rev-vdW-DF2's lattice (a = 2.711, c = 4.276 Å), and is 6.4 Å thick, with its lowest 50% of atoms held. In rev-vdW-DF2's tests of this slab with Cl, CO and an adatom, a finer k-mesh than the energies' moved an energy of adsorption by up to 0.01 eV (0.5%), a wider cell (where the site was the same) by 0.01 eV (0.6%), and more held layers by 0.07 eV (3.3%), where the percentages are of those energies' mean size.", "method": "Plane-wave PAW DFT in our DFT code. rev-vdW-DF2 made the structures and vibrations, from starts that learned potentials proposed, and r²SCAN+rVV10, optB88-vdW and RPBE are single points on those structures. optB88-vdW is close kin to rev-vdW-DF2, so their agreement shows little. RPBE has no dispersion, so it binds large fragments too weakly, to the slab and to each other. A star marks what is adsorbed. Energies are electronic, with no zero-point energy unless they say so. PET-MAD ran with D3 dispersion. The slab is Ru100, with its lowest 50 atoms held, in a cell of 1.59 nm² by 25 Å, with a dipole correction. Its k-mesh is 2×2 shifted for structures and 3×3 shifted for energies, which are extrapolated from a Gaussian smearing of 0.2 eV. Each energy had a search for lower electronic states. rev-vdW-DF2's also tested for a magnet, and the other methods have spin only where it found one. In a bond or a structure the slab's atoms are marked (s) and the layer's (l), and z is from the slab's highest atom under the layer alone. Atoms count as bonded within 1.22 times the sum of their covalent radii plus 0.1 Å, and hollows of different stacking aren't told apart. Wavenumbers are with the slab held still, so by the reduced mass the stretch of a bond to one of its atoms is too low, by up to about half where that atom is much the lighter. The layer is held still too, so the stretch of a heavy atom's bond to one of its light atoms can be several times too low. The layer's copies are spectators, and whatever the equation names is added to them. Every structure has that same count, which stay whole on the slab but are arranged anew, and its energy is taken against the layer alone, as its own search arranged it, which needn't be the lowest way. What is added can squeeze the spectators into the rest of a small cell, which can cost more than on a wide face at this coverage. Only a metal atom that is added, bare or in a complex, may bond to spectators, and not if one of its ligands is their like. Any other bond to one counts as another species, and so as another step. Whether such a layer would form, or last at a process's temperature, isn't tested here. Each reactant and product is at its lowest found, in a cell of its own with the whole layer.", "the_layer_alone_in_rev-vdW-DF2": {"copies_by_their_bonds": {"C to 2 Ru (×4); H to 1 Ru (×4)": 1, "C to 1 Ru (×4); H to 1 Ru (×2)": 1}}, "search": "The learned potential PET-MAD began 18 scans and 40 guesses with the bonds half made, tried tops in 64 further arrangements of the spectators, and refined the lowest. DFT tried 3 of its lowest paths, and a lower one may exist. Moves between sites, of the spectators too, are taken to be faster than the step.", "known_errors": ["Against 15 barriers of small molecules on Ru, Rh, Ir and NiAl, derived from measurements (three are those of functionals that match molecular beams, one of them RPBE), the mean absolute error was 0.41 eV (46% of the mean size) in rev-vdW-DF2, 0.50 (55%) in r²SCAN+rVV10, 0.35 (39%) in optB88-vdW and 0.16 (18%) in RPBE. On average rev-vdW-DF2 put the 7 from the gas 0.56 eV (77%) too low, the 5 splittings on the surface 0.29 eV (31%) too low and the 3 recombinations 0.28 eV (22%) too high. In rev-vdW-DF2, 29 differences between them of over 0.2 eV (0.87 on average) were 58% off, and 86% had the right sign. So rev-vdW-DF2 missed our pass mark (0.2 eV and 25%, with differences under 50% off and 85% right in sign). RPBE met it. Trends between faces are barely tested. No measured case had a halogen, a precursor or a large ligand, or was on Mo or a silicide.", "That check is of clean faces. Among spectators only two values were checked, water's binding among O on Ru and CO's barrier to burning among O on Rh (with 0.44 of a layer, against the measured 0.5), and the mean absolute error was 0.18 eV (20% of the mean size) in rev-vdW-DF2, 0.33 (37%) in r²SCAN+rVV10, 0.18 (21%) in optB88-vdW and 0.27 (30%) in RPBE. These are too few for a pass.", "A lower arrangement may exist. A fragment that is no step's reactant has seldom had such a start.", "Of 161 random states and tops on covered faces, a search twice as long from another seed found one lower by over 0.1 eV for 29 (18%), by 1.12 eV at most, and only a higher one for 25. It found one for 1 of the 2 that had none.", "In 14 random cases with no spin in the narrower cells, VASP's r²SCAN+rVV10 gave the saddles' heights over their two ends within 0.008 eV of this program's on average (1.0% of their mean size), and 0.04 eV at worst."], "outcome": "The top is a saddle that was converged on DFT's forces, with a negative curvature along its mode. DFT relaxations from its two sides gave the structures before and after it. Those could stop at 0.05 eV/Å, so either may be a shelf and no true minimum.", "top_above_the_reactants_eV": {"covered": {"rev-vdW-DF2": 0.6, "r²SCAN+rVV10": 0.64, "optB88-vdW": 0.7, "RPBE": 0.85, "range": "0.25 eV, 36% of their mean size (0.10 eV without RPBE)"}, "clean": {"rev-vdW-DF2": 0.59, "r²SCAN+rVV10": 0.55, "optB88-vdW": 0.63, "RPBE": 0.9}}, "top_above_the_free_molecule_eV": {"covered": {"rev-vdW-DF2": -0.12, "r²SCAN+rVV10": -0.25, "optB88-vdW": -0.06, "RPBE": 0.83, "range": "1.08 eV, 343% of their mean size (0.19 eV without RPBE)", "signs": "differ, but only by RPBE's"}, "clean": {"rev-vdW-DF2": -0.25, "r²SCAN+rVV10": -0.47, "optB88-vdW": -0.23, "RPBE": 0.72}}, "top_above_the_products_eV": {"covered": {"rev-vdW-DF2": 1.12, "r²SCAN+rVV10": 1.24, "optB88-vdW": 1.18, "RPBE": 0.91, "range": "0.33 eV, 30% of their mean size (0.12 eV without RPBE)"}, "clean": {"rev-vdW-DF2": 1.2, "r²SCAN+rVV10": 1.31, "optB88-vdW": 1.19, "RPBE": 1.06}}, "reaction_energy_eV": {"covered": {"rev-vdW-DF2": -0.52, "r²SCAN+rVV10": -0.6, "optB88-vdW": -0.48, "RPBE": -0.06, "range": "0.54 eV, 130% of their mean size (0.12 eV without RPBE)", "signs": "agree"}, "clean": {"rev-vdW-DF2": -0.61, "r²SCAN+rVV10": -0.76, "optB88-vdW": -0.56, "RPBE": -0.15}}, "rise_of_the_top_from_the_clean_face_eV": {"rev-vdW-DF2": 0.13, "r²SCAN+rVV10": 0.22, "optB88-vdW": 0.17, "RPBE": 0.12, "range": "0.10 eV, 62% of their mean size (0.09 eV without RPBE)", "signs": "agree"}, "rates": {"about": "By transition-state theory, at kT/h over the highest in free energy of the top and the two sides, with no tunnelling, diffusion or count of equivalent paths. Where two fragments meet, a constant is per site, and is to be multiplied by both coverages. The adsorbate's atoms vibrate harmonically on a rigid slab, with imaginary modes and those under 50 cm⁻¹ raised to that, which understates the entropy of what is loosely bound. They leave out the layer's own vibrations and the entropy of its arrangements.", "°C": [200, 300, 400], "forward": {"rev-vdW-DF2_zero_point_change_to_the_top_eV": -0.03, "rev-vdW-DF2_prefactor_over_the_top_at_300_°C_per_s": "9.2e+11", "log10_rate_constant_per_s": {"rev-vdW-DF2": [5.9, 7.0, 7.7], "r²SCAN+rVV10": [5.5, 6.6, 7.4], "optB88-vdW": [4.8, 6.0, 7.0], "RPBE": [3.2, 4.8, 5.9], "range": [2.7, 2.2, 1.8], "range_without_RPBE": [1.1, 1.0, 0.7]}}, "backward": {"rev-vdW-DF2_zero_point_change_to_the_top_eV": 0.02, "rev-vdW-DF2_prefactor_over_the_top_at_300_°C_per_s": "1.6e+13", "log10_rate_constant_per_s": {"rev-vdW-DF2": [1.1, 3.2, 4.7], "r²SCAN+rVV10": [-0.2, 2.1, 3.8], "optB88-vdW": [0.4, 2.7, 4.2], "RPBE": [3.3, 5.0, 6.3], "range": [3.5, 2.9, 2.5], "range_without_RPBE": [1.3, 1.1, 0.9]}}, "from_the_gas": {"about": "Of an ideal gas that is trapped at every collision, and then either leaves or takes this step, on 15 sites a nm². It assumes a free way to where the path begins, which may be a ready hole in the layer, so the real chance may be orders of magnitude lower.", "collisions_per_site_and_s_at_10_Pa": [12000.0, 11000.0, 10000.0], "log10_chance_per_collision_if_the_way_in_is_free": {"rev-vdW-DF2": [-3.3, -3.4, -3.5], "r²SCAN+rVV10": [-1.9, -2.3, -2.5], "optB88-vdW": [-3.9, -4.0, -4.0], "RPBE": [-13.4, -11.8, -10.7], "range": [11.5, 9.5, 8.2], "range_without_RPBE": [2.0, 1.7, 1.5]}}}, "in_rev-vdW-DF2": {"apart": {"HCOOH*": "O to 1 Ru", "CHOH*": "C to 2 Ru; O to 1 Ru", "O*": "O to 3 Ru"}, "along_the_path": {"before": {"eV_against_the_top_on_the_structures_mesh": -0.42, "parting_O1–C2_Å": 1.41, "bonded": "O to 2 Ru; C to 1 Ru"}, "top": {"eV_against_the_top_on_the_structures_mesh": 0.0, "parting_O1–C2_Å": 1.81, "bonded": "O to 3 Ru; C to 1 Ru"}, "after": {"eV_against_the_top_on_the_structures_mesh": -1.17, "parting_O1–C2_Å": 2.88, "bonded": "O to 3 Ru; C to 3 Ru; H to 1 Ru"}}, "at_the_top": {"bonds_to_the_slab_Å": {"O1–Ru(s)": [2.04, 2.05, 2.18], "C2–Ru(s)": [2.02]}, "own_bonds_Å": {"C2–H3": 1.1, "C2–O4": 1.33, "O4–H5": 1.0}, "bader_charge_e": -0.73, "bader_charges_e": {"O1": -0.85, "C2": 0.63, "H3": 0.07, "O4": -1.1, "H5": 0.53}, "work_function_eV": {"the_layer_alone": 3.68, "with_it": 3.65}, "wavenumbers_cm-1": "281i 88 150 237 289 350 444 533 634 978 1165 1210 1355 3012 3137", "to_the_nearest_spectators_Å": ["H5–H(l) 2.89", "O1–H(l) 3.69"], "structure_Å": "O1 0.00 0.00 0.89; C2 1.44 -0.80 1.64; H3 1.75 0.06 2.24; O4 1.08 -1.81 2.43; H5 0.93 -2.60 1.84; Ru(s) -1.28 -0.88 -0.44; Ru(s) 1.53 -0.89 -0.37; Ru(s) 0.12 1.57 -0.42; H(l) 1.34 -5.42 1.37; H(l) -3.25 -1.24 2.13"}}, "notes": ["Some of the clean face's values are from a cell of another width."], "doubts": ["The barrier to getting through the layer from the gas has no estimate here, and may be what limits this step.", "Some of these results are doubtful; see the notes after them."], "notes_on_the_results": {"doubts": ["In rev-vdW-DF2 3 of 4 starts of CHOH* didn't stay as they were. The lowest of those became COH* + H*, 1.08 eV below the given state, which may be short-lived.", "In rev-vdW-DF2 1 of 4 starts of CHOH* on the clean face didn't stay as they were. The lowest of those became COH* + H*, 0.90 eV below the given state, which may be short-lived."]}, "run_times": ["a search for a fragment's layers with the learned potential PET-MAD (260 atoms): 7,534 s on 16 vCPUs (AMD EPYC).", "anneals by molecular dynamics, and relaxations with a learned potential, and not DFT (140 atoms): 61 s on one shared H100.", "relaxations with a learned potential, and not DFT (140 atoms): 1 s on one shared H100.", "rev-vdW-DF2 relaxation of a slab in our DFT code, 5 runs (140 atoms): 176 to 499 s each on 16 vCPUs (AMD EPYC).", "rev-vdW-DF2 single point on a slab in our DFT code, with a search for lower electronic states, 3 runs (140 to 145 atoms): 154 to 1,854 s each on 16 vCPUs (AMD EPYC, Intel Xeon).", "a search for a fragment's poses with the learned potential PET-MAD (105 atoms): 618 s on 16 vCPUs (AMD EPYC).", "a search for a step's saddles with the learned potential PET-MAD, 2 runs (105 to 145 atoms): 1,487 to 1,969 s each on 16 vCPUs (AMD EPYC).", "a search for a fragment's poses among spectators with the learned potential PET-MAD (145 atoms): 578 s on 16 vCPUs (Intel Xeon).", "rev-vdW-DF2 search for a saddle and its ends in our DFT code, with the learned potential PET-MAD choosing the steps (145 atoms): 6,093 s on 16 vCPUs (Intel Xeon).", "r²SCAN+rVV10 single point on a slab in our DFT code, with a search for lower electronic states, 2 runs (140 to 145 atoms): 619 to 1,123 s each on 16 vCPUs (AMD EPYC, Intel Xeon).", "optB88-vdW single point on a slab in our DFT code, with a search for lower electronic states, 2 runs (140 to 145 atoms): 165 to 271 s each on 16 vCPUs (AMD EPYC, Intel Xeon).", "RPBE single point on a slab in our DFT code, with a search for lower electronic states, 2 runs (140 to 145 atoms): 106 to 190 s each on 16 vCPUs (AMD EPYC, Intel Xeon).", "rev-vdW-DF2 force constants of an adsorbate by finite differences in our DFT code (145 atoms): 1,573 s on 16 vCPUs (Intel Xeon)."]}